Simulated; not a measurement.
{"formula": "BaMg5As4", "space_group": "P-3m1", "property": "point defect", "of": {"defect": "Li on Mg's site", "site": ["Mg", "1b", 0, 0, 0.5]}, "method": {"name": "HSE06 supercell at one k-point, with the atoms held where r²SCAN left them after a search in PBEsol, and corrected for its size", "program": "VASP 6.6.1, with our DFT code for the band gap and the permittivities, and pydefect 0.10.1 for the correction"}, "notes": ["Only the nearest neighbours are listed, so longer bonds may be left out.", "A shallow level's depth isn't the hybrid's own, since the model takes its mass and permittivity from the study in r²SCAN.", "The remaining notes are on the crystal's structure and ground state.", "The gap in r²SCAN is typically 20 to 30% too narrow, by our tests."], "caution": "Some of these results are doubtful; see the notes after them.", "values": {"host_band_gap_eV": 1.38, "stable_charges": [0, -1], "transition_levels": [{"charges": "0/-1", "above_valence_band_eV": 0.01, "below_conduction_band_eV": 1.37, "kind": "shallow acceptor"}]}, "structure": {"cell": {"a": 4.373, "c": 14.499}, "sites": [["Ba", "1a", 0, 0, 0], ["Mg", "1b", 0, 0, 0.5], ["Mg", "2d", "1/3", "2/3", 0.2051], ["Mg", "2d", "1/3", "2/3", 0.6627], ["As", "2d", "1/3", "2/3", 0.3931], ["As", "2d", "1/3", "2/3", 0.8507]], "relaxed_in": "r²SCAN", "starting_structure": "a calculated one, made by putting other elements into a structure from the Materials Project or the Crystallography Open Database and relaxing it with the learned potential PET-OMat"}, "ground_state": {"method": "r²SCAN", "program": "our DFT code", "energy_above_hull_meV_per_atom": 27, "magnetic_order": "none"}, "notes_on_the_results": {"notes": ["Charges from +1 to −1 were calculated, in a supercell of 70 atoms whose images lie 11.6 Å apart. There, at one mean-value k-point, away from Γ, VASP relaxed ten defect structures with PBEsol, and then, with r²SCAN, the best at each charge that the defect held. A relaxation stops, often at its first step in the second functional, once it is predicted to gain under 4 meV more in the first or 8 meV in the second, and that gain is counted. One that runs out of steps may have up to 50 meV left. The size correction (after Kumagai and Oba) uses a static permittivity of 19.5 to 19.7 by axis. Of three sites it is on the one that is lowest at a charge of −1, by 0.09 and 0.31 eV in PBEsol. Its other charges were started only there, and on another site its levels may differ.", "VASP then ran HSE06 on two of the defect's structures and on the perfect cell, with the atoms held. Those are the states that were stable in r²SCAN or might become so, and the hybrid hasn't tested any other charge. The valence-band top is the perfect cell's highest level, moved by r²SCAN's step from its k-point to the true top, and the gap of 1.4 eV is HSE06's by our DFT code.", "As the Fermi level rises through the gap, the defect's charge goes from 0 to −1. (0/−1) is shallow: no deeper state of its hole was found, and a hydrogen-like model with a calculated band mass of 0.32 free-electron masses binds it by roughly 0.011 eV. No positive state was found to be stable in the gap.", "Counting from the valence-band top, the study from r²SCAN's energies, in the same gap, has (0/−1) shallow, about 0.011 eV from the valence-band top by a hydrogen-like model.", "At a charge of −1, it has 6 As at 2.99 to 3.05 Å and 6 Mg at 3.35 to 3.40 Å, where Mg had 6 As at 2.96 Å and 6 Mg at 3.46 Å.", "In HSE06 some of the charge is in a band at a charge of 0, so that state is left out.", "These further numbers aren't settled. A state at a charge of 0 isn't counted, since some of the charge is in a band. If it is counted, then by HSE06's own states, at 0 and −1, (0/−1) lies 0.05 eV inside the valence band. The energy of so spread a hole depends on the cell. At its one k-point, the perfect crystal's highest filled level lies 0.25 eV below the valence-band top, and the hole gains up to 0.08 eV by exchange with itself."], "on_the_method": {"known_error": "Only two deep acceptors' levels were checked, which were 0.06 and 0.13 eV deeper than measured."}}, "run_times": {"this_property": ["Our DFT code, r²SCAN single point (10 atoms, 54 k-points): 6 s on 4 vCPUs (AMD EPYC).", "Our DFT code, HSE06 single point with band energies (10 atoms, 72 k-points, bands at 1 k-point): 47 s on 16 vCPUs (AMD EPYC).", "Our DFT code, r²SCAN single point with band energies (10 atoms, 98 k-points, bands at 4 k-points): 7 s on 4 vCPUs (AMD EPYC).", "Our DFT code, r²SCAN DFPT Γ-point phonons, permittivity and Born charges with their ground state (10 atoms, 72 k-points, 300-point k-mesh for the density and further k-points of its own for the field's response): 47 s on 16 vCPUs (AMD EPYC).", "pydefect, finite-size charge corrections, 10 runs: 2 s each on 4 vCPUs, summing to 20 s.", "Its runs, timed or not, include those on the perfect crystal, and the semilocal search for the defect's structures."]}}